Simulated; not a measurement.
{"formula": "La3Sb2S", "space_group": "Fddd", "property": "Bader charges", "method": {"name": "r²SCAN+rVV10, with Bader's analysis of the density", "program": "our DFT code", "known_error": "In our tests on over 100 crystals, our DFT code's and VASP's mean charges of an element differed by 0.01 e in the median, and by about 0.3 e at most, in perchlorates, where our DFT code's match a calculation with all the electrons."}, "notes": ["A Bader charge is not an oxidation state: in a salt it's usually smaller, and in an alloy it also counts how the atoms share the space.", "Our own script averages the atoms' charges, and gives any maximum of the density on a bond between two like atoms of a non-metal or metalloid to those atoms.", "Electrons between the atoms, as in an electride, count as an atom's unless the density has a maximum there.", "The values leave out spin–orbit coupling."], "structure": {"origin_choice": 2, "cell": {"a": 8.934, "b": 12.644, "c": 26.789}, "sites": [["La", "16e", 0.3607, 0.125, 0.125], ["La", "32h", 0.1188, 0.3696, 0.2109], ["Sb", "16g", 0.125, 0.125, 0.3765], ["Sb", "16g", 0.125, 0.125, 0.5434], ["S", "16g", 0.125, 0.125, 0.0415]], "relaxed_in": "r²SCAN+rVV10", "starting_structure": "a calculated one from the Alexandria database"}, "values": {"mean_charges_e": {"La": 1.59, "Sb": -1.64, "S": -1.49}, "mean_basin_volumes_Å3": {"La": 24.0, "Sb": 42.7, "S": 31.7}}, "ground_state": {"method": "r²SCAN+rVV10", "program": "our DFT code", "energy_above_hull_meV_per_atom": 32, "magnetic_order": "none"}, "run_times": {"this_property": ["Our DFT code, r²SCAN+rVV10 single point with Bader charges (24 atoms, 135 k-points): 63 s on 16 vCPUs (Intel Xeon)."]}}